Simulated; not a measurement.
{"formula": "AgAlO2", "space_group": "Pna2_1", "property": "surface energy and band edges", "of": {"face": "(1 1 0)", "terminations": ["half a plane of Ag, with AlO at 0.49 Å beneath it as cut", "half a plane of Ag, with Ag at 0.45 Å and O at 0.58 Å beneath it as cut"]}, "method": {"name": "r²SCAN on a slab", "program": "dft"}, "notes": ["The cut leaves half of one plane on each side, and a face that ends in a whole plane can have very different values.", "The cut breaks 10.5 Ag–O (2.34 to 2.50 Å), 4.2 Ag–Ag (3.14 Å) and 4.2 Al–O (1.76 Å) bonds per nm², for the two new faces together.", "The Ag–Ag pairs were taken for bonds by their distances alone. Here those atoms are at most weakly bonded to each other, so those pairs are better read as contacts.", "The slab's two sides differ, so its energy and stress are their means, and any pair of numbers is in the order of the terminations.", "The slab is bare and stoichiometric. A learned potential (PET-OMat) chose its cut.", "The remaining notes are on the crystal's structure and ground state.", "A real form can lie above another if it is made at high pressure or temperature. DFT can also misrank two forms, as r²SCAN puts rutile above anatase, and hcp Co above bcc.", "r²SCAN puts Cu's and Ag's filled d levels too high, so such a compound's gap is typically 0.8 to 1.5 eV too narrow, and can close."], "caution": "Some of these results are doubtful; see the notes after them.", "structure": {"cell": {"a": 5.395, "b": 6.97, "c": 5.417}, "sites": [["Ag", "4a", 0.053, 0.135, 0], ["Al", "4a", 0.0643, 0.6245, -0.0002], ["O", "4a", 0.0313, 0.5682, 0.3145], ["O", "4a", 0.1217, 0.1735, 0.4355]], "relaxed_in": "r²SCAN", "starting_structure": "a measured one from the Crystallography Open Database", "slab": {"atoms": 160, "thickness_A": 21.3, "surface_cell": {"a": 8.81, "b": 10.83, "gamma": 90.0}}}, "values": {"mean_surface_energy_J_per_m2": null, "ionisation_energy_eV": null, "electron_affinity_eV": null}, "ground_state": {"method": "r²SCAN", "program": "dft", "energy_above_hull_meV_per_atom": 83, "magnetic_order": "none"}, "notes_on_the_results": {"notes": ["As cut, the slab has an electric field inside, from a polar cut or from charge that passes between its sides, and it wasn't relaxed. Another termination of this face needn't have one. Such a field tilts a slab's levels, and makes its energy depend on its thickness. So its figures are unreliable, and none is given as a value.", "The remaining notes are on the crystal's structure and ground state.", "The crystal lies 83 meV per atom above another structure of this formula, a measured one (COD 1509232) in space group P6_3/mmc."], "on_the_method": {"known_error": "None applies, since it gives no value."}}, "run_times": {"this_property": ["The learned potential PET-OMat, first guess at the structure, which DFT may not use (16 atoms): 8 s on 4 vCPUs (AMD EPYC).", "The learned potential PET-OMat, screening and relaxations of candidate slabs, 3 runs (at most 128 atoms): from 2.2 min (1 face) to 15 min (13 faces) on 16 vCPUs (AMD EPYC), summing to 20 min.", "r²SCAN single point, 10 runs: from 16 s (48 atoms, 6 k-points, cell with vacuum) to 9.6 min (160 atoms, 35 k-points, cell with vacuum) on 16 vCPUs, summing to 19 min.", "r²SCAN single point, 12 runs: from 11 s (16 atoms, 72 k-points) to 35 s (32 atoms, 12 k-points, cell with vacuum) on 4 vCPUs (AMD EPYC), summing to 4.8 min.", "r²SCAN relaxation in a fixed cell, 8 runs (cell with vacuum): from 16 s (32 atoms, 9 k-points, 7 steps) to 2.5 min (80 atoms, 15 k-points, 8 steps) on 16 vCPUs, summing to 5.5 min.", "r²SCAN single point with band energies, 4 runs (cell with vacuum): from 66 s (48 atoms, 16 k-points, bands at 28 k-points) to 2.7 min (80 atoms, 24 k-points, bands at 29 k-points) on 16 vCPUs (AMD EPYC), summing to 6.5 min.", "r²SCAN single point with band energies, 2 runs (16 atoms, bands at 1 k-point): 10 s (32 k-points) and 14 s (90 k-points) on 4 vCPUs (AMD EPYC).", "HSE06 single point (16 atoms, 90 k-points): 22 s on 16 vCPUs (AMD EPYC).", "HSE06 single point, 4 runs (cell with vacuum): from 2.5 min (32 atoms, 9 k-points) to 14 min (48 atoms, 6 k-points) on 16 vCPUs (AMD EPYC), summing to 24 min.", "Together these used 21 vCPU-hours.", "These runs were for 5 cuts of its faces together."]}}